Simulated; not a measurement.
{"material": "amorphous Y₂O₃", "defect": "F in place of O", "method": "These results are calculated by density functional theory, in the hybrid HSE06 unless a key names another functional. The film is modelled by 6 periodic cells, with no surface, which were chosen from 12 for a low energy and a wide gap. First the learned potential PET-MAD-S 1.6 quenched them from the melt at about 600 K/ps, with springs to keep hot anions from pairing. r²SCAN then aged each by keeping whichever of over 100 local disturbances lowered it, and r²SCAN+rVV10 relaxed it to zero stress. Plain r²SCAN then relaxed its atoms once more. Each site is a random O atom of a cell. The film only relaxes about the defect, and isn't melted or annealed with it, so an impurity that was there during growth may be bonded otherwise. Our plane-wave PAW DFT code relaxed each charge at fixed volume and spin, first in r²SCAN (500 eV) from distorted starts and from the neighbouring charges' structures, and then in HSE06 (450 eV) from the best of those, at the k-point (¼, ¼, ¼), with Γ too for the band edges. Spin–orbit coupling and zero-point motion are left out. Charged cells have Kumagai and Oba's correction, and vertical levels that of Gake et al., both in our own code, with the film's dielectric constants from perturbation theory in r²SCAN, at Γ in one to three of its cells.", "known_error": "In our tests, mostly on vacancies, H and main-group guests in oxides and nitrides, a site's thermodynamic level in HSE06 moved by 0.05 eV in VASP at the same structures (root mean square), by 0.2 in a cell four times as large, and by 0.2 with 60% more starts, which moved a mean of six sites by 0.1. Most hardly moved, and a few by 1 eV or more. Those starts moved HSE06's vertical levels by 0.4 eV, and formation energies in both HSE06 and r²SCAN by 0.2, apart from two sites in Si₃N₄. Where we compared them, HSE06's gaps of such cells lay from about 1.5 eV under measured ones (SiO₂ and AlN) to about 1 over (Nb₂O₅), so whether a level near an edge is in a real film's gap isn't settled.", "check_against_measurements": "In HSE06, eleven vertical levels in amorphous oxides were 0.9 eV from measured absorption, photoemission and detrapping energies (root mean square), which misses our bar of 0.6, though an absorption also has the attraction that these leave out. The error in a change was 1.2 eV, against 2.1 for predicting none. HSE06's thermodynamic levels in two silicate glasses failed against redox potentials in melts: under 80% of pairs were in order, and changes were worse than predicting none. A melt compensates each charge and these cells don't, and the errors follow the defect's charge, by about 1 eV for each unit.", "warnings": [], "definitions": "A level is the Fermi level at which two relaxed charges are equal in energy, whatever barrier lies between them. A vertical level keeps the atoms of its first charge, and has no attraction between electron and hole. Each method's edges are its own highest filled and lowest empty levels of the same cell with nothing added. They can be tail states, and they and the film's own traps can lie on the miscoordinated atoms that a fast quench leaves. U is the level at which a charge gains an electron less that at which it loses one. It is given only at sites where every carrier is on or beside the defect, so its mean needn't be the difference of the mean levels. A carrier counts as spread if under about half of it lies in a sphere of 15 atoms' volume. So small a cell can't hold a shallow, hydrogen-like state. A state with no unpaired electron is spin-restricted. Each method has its own state of each charge, which is the lowest that it found, except that one with a spread carrier has to be 0.7 eV lower to count, and one with a carrier trapped elsewhere 0.5 eV. Charges that weren't tried can be lower, as the film itself can trap further carriers. A bond is any contact within 0.45 Å of the covalent radii's sum that no third atom bridges at over 80°. Formation energies have the Fermi level at the method's own valence edge, and exchange atoms with F₂ molecules and O₂ molecules. They leave out what the glass itself gained, where undoing the defect shows a gain. An atom's spin or share is that in its Voronoi cell.", "charges_tried": ["+1", "0", "−1"], "site": "3 of 6", "place_angstrom": [-0.27, 1.74, 9.38], "bonds_of_the_O_that_was_there_in_r2scan": "Y at 2.20, Y at 2.24, Y at 2.27, Y at 2.66 Å", "the_host_cells_atoms_by_number_of_bonds_in_r2scan": {"O": {"3": 8, "4": 50, "5": 5}, "Y": {"5": 8, "6": 29, "7": 5}}, "structure_before_relaxing_made_from_the_r2scan_host": {"lattice_angstrom": [[11.461, 0.265, 0.094], [0.265, 11.883, 0.125], [0.094, 0.125, 11.383]], "positions_angstrom": {"O1": [6.71, 1.31, 3.44], "O2": [4.58, 6.41, 10.09], "O3": [4.72, 5.18, 1.33], "O4": [3.62, 2.58, 8.12], "O5": [1.41, 2.02, 0.9], "O6": [9.84, 6.15, 3.15], "O7": [6.94, 0.76, 10.71], "O8": [3.59, 11.79, 5.67], "O9": [6.37, 10.37, 5.08], "O10": [2.15, 11.18, 8.25], "O11": [0.48, 10.54, 5.51], "O12": [2.15, 4.86, 11.24], "O13": [4.15, 1.92, 2.2], "O14": [1.6, 4.61, 2.91], "O15": [4.21, 11.12, 2.87], "O16": [2.88, 2.6, 5.21], "O17": [5.67, 2.54, 5.7], "O18": [8.7, 9.06, 3.64], "O19": [7.42, 6.36, 9.62], "O20": [11.04, 9.71, 8.73], "O21": [11.28, 8.02, 6.42], "O22": [7.31, 3.06, 0.83], "O23": [10.63, 5.05, 0.71], "O24": [3.86, 7.91, 2.62], "O25": [1.41, 9.98, 10.68], "O26": [9.98, 2.4, 0.68], "O27": [8.78, 3.75, 6.61], "O28": [8.49, 0.6, 5.7], "O29": [8.32, 6.71, 6.5], "O30": [1.1, 4.23, 8.65], "O31": [0.36, 8.18, 3.08], "O32": [2.91, 9.12, 5.62], "O33": [4.68, 5.31, 4.42], "O34": [1.42, 7.47, 0.61], "O35": [7.16, 11.08, 1.8], "O36": [1.02, 0.93, 3.74], "O37": [6.87, 3.22, 9.31], "O38": [7.2, 8.75, 0.53], "O39": [5.21, 5.1, 7.82], "O40": [10.17, 2.69, 3.69], "O41": [10.24, 11.42, 3.48], "O42": [10.7, 6.84, 9.01], "O43": [4.76, 9.11, 8.6], "O44": [5.89, 11.78, 7.91], "O45": [9.0, 0.25, 9.08], "O46": [8.81, 9.64, 6.3], "O47": [10.35, 11.24, 0.39], "O48": [10.15, 7.96, 0.41], "O49": [6.57, 7.58, 3.22], "O50": [7.8, 4.4, 3.88], "O51": [0.31, 1.78, 6.39], "O52": [4.58, 9.03, 11.45], "O53": [4.51, 3.21, 10.85], "O54": [9.44, 4.22, 9.52], "O55": [1.48, 11.01, 1.97], "O56": [2.05, 7.65, 8.48], "O57": [11.37, 4.82, 5.98], "O58": [4.24, 12.1, 10.81], "O59": [2.87, 5.96, 6.44], "O60": [7.75, 5.72, 1.06], "O61": [5.25, 7.91, 6.1], "O62": [7.92, 9.5, 9.15], "Y63": [11.04, 1.03, 2.0], "Y64": [9.46, 8.31, 7.87], "Y65": [5.46, 9.4, 2.04], "Y66": [8.03, 11.24, 3.84], "Y67": [7.23, 8.31, 5.23], "Y68": [8.01, 11.31, 7.62], "Y69": [7.66, 2.53, 5.04], "Y70": [4.81, 10.2, 6.58], "Y71": [10.77, 3.45, 7.81], "Y72": [10.59, 9.27, 4.7], "Y73": [9.08, 3.98, 2.0], "Y74": [9.42, 5.37, 5.15], "Y75": [1.3, 9.39, 7.14], "Y76": [3.5, 6.97, 0.63], "Y77": [10.61, 0.78, 5.13], "Y78": [6.14, 5.49, 2.93], "Y79": [0.55, 7.94, 10.06], "Y80": [7.42, 4.87, 7.98], "Y81": [0.34, 3.37, 10.84], "Y82": [11.73, 9.68, 1.36], "Y83": [3.05, 3.69, 1.46], "Y84": [4.22, 4.07, 6.13], "Y85": [2.85, 0.4, 1.17], "Y86": [11.43, 11.69, 9.73], "Y87": [4.18, 7.09, 7.9], "Y88": [8.35, 10.78, 11.15], "Y89": [3.31, 4.37, 9.44], "Y90": [0.86, 6.01, 7.26], "Y91": [8.53, 7.68, 1.98], "Y92": [6.23, 4.71, 11.03], "Y93": [2.33, 1.22, 7.0], "Y94": [0.31, 6.13, 2.0], "Y95": [6.3, 8.26, 10.08], "Y96": [3.45, 10.3, 9.93], "Y97": [6.14, 1.29, 1.32], "Y98": [5.28, 1.55, 9.31], "Y99": [0.92, 3.1, 4.39], "Y100": [3.65, 7.23, 4.65], "Y101": [4.55, 1.22, 4.29], "Y102": [9.39, 6.13, 10.63], "Y103": [8.68, 2.21, 10.31], "Y104": [2.3, 10.75, 4.1], "F105": [-0.27, 1.74, 9.38]}}, "gap_in_hse06_ev": 5.29, "gap_in_r2scan_ev": 4.3, "levels": [{"charges": "+1/0", "above_valence_edge_in_hse06_ev": 4.79, "below_conduction_edge_in_hse06_ev": 0.5, "above_valence_edge_in_r2scan_ev": 4.01, "notes_on_hse06": ["Here a carrier lies mainly on the film's atoms beyond the defect's first neighbours at charge 0, in a trap that the film has anyway or that the defect made."]}, {"charges": "0/−1", "above_valence_edge_in_hse06_ev": 5.04, "below_conduction_edge_in_hse06_ev": 0.26, "above_valence_edge_in_r2scan_ev": 4.25, "notes_on_hse06": ["Here a carrier lies mainly on the film's atoms beyond the defect's first neighbours at charge 0 and −1, in a trap that the film has anyway or that the defect made."]}], "states_in_hse06": [{"charge": "+1", "unpaired_electrons": 0, "lowest_of_the_charges_tried_at_fermi_levels": "below 4.79 eV", "formation_energy_in_hse06_ev": -4.41, "formation_energy_in_r2scan_ev": -3.58, "correction_included_in_hse06_ev": 0.09, "bonds_of_the_added_F": "Y at 2.28, Y at 2.34, Y at 2.49 Å", "unpaired_electrons_tried_in_either_method": [0], "starts": {"HSE06": 1, "r²SCAN": 10}, "largest_force_ev_per_angstrom": 0.015, "relaxed_positions_of_atoms_that_moved_over_0.15_angstrom": {"O9": [6.3, 10.3, 4.92], "O45": [9.22, 0.55, 8.97], "O54": [9.74, 4.05, 9.63], "Y68": [8.12, 11.38, 7.7], "Y80": [7.28, 4.95, 7.89], "F105": [0.29, 1.65, 9.29]}}, {"charge": "0", "unpaired_electrons": 1, "carriers": "some trapped elsewhere in the film", "lowest_of_the_charges_tried_at_fermi_levels": "above 4.79 eV and below 5.04 eV", "formation_energy_in_hse06_ev": 0.38, "formation_energy_in_r2scan_ev": 0.42, "bonds_of_the_added_F": "Y at 2.25, Y at 2.33, Y at 2.49 Å", "atoms_with_most_spin": [{"atom": "Y89", "spin": 0.34, "from_the_added_atom_angstrom": 3.9, "bonds": "O at 2.17, O at 2.20, O at 2.26, O at 2.28, O at 2.76, O at 2.96 Å"}, {"atom": "Y87", "spin": 0.18, "from_the_added_atom_angstrom": 6.8, "bonds": "O at 2.22, O at 2.25, O at 2.27, O at 2.33, O at 2.34, O at 2.39 Å"}, {"atom": "Y90", "spin": 0.1, "from_the_added_atom_angstrom": 4.9, "bonds": "O at 2.15, O at 2.26, O at 2.29, O at 2.32, O at 2.36, O at 2.49 Å"}], "other_minima": [{"uncorrected_energy_over_this_in_hse06_ev": 0.27, "unpaired_electrons": 1}, {"uncorrected_energy_over_this_in_hse06_ev": 0.51, "unpaired_electrons": 1}, {"uncorrected_energy_over_this_in_hse06_ev": 0.62, "unpaired_electrons": 1}], "unpaired_electrons_tried_in_either_method": [1], "starts": {"HSE06": 5, "r²SCAN": 20}, "largest_force_ev_per_angstrom": 0.037, "relaxed_positions_of_atoms_that_moved_over_0.15_angstrom": {"O2": [4.89, 6.52, 10.19], "O9": [6.31, 10.31, 4.93], "O19": [7.73, 6.63, 9.34], "O30": [1.07, 4.09, 8.59], "O37": [6.92, 3.38, 9.34], "O45": [9.21, 0.59, 8.97], "O54": [9.73, 4.08, 9.63], "O56": [2.1, 7.86, 8.48], "O59": [2.84, 6.09, 6.3], "O62": [8.02, 9.67, 9.25], "Y68": [8.12, 11.37, 7.7], "Y80": [7.35, 5.02, 7.89], "Y89": [3.18, 4.24, 9.39], "F105": [0.24, 1.63, 9.33]}}, {"charge": "−1", "unpaired_electrons": 0, "carriers": "some trapped elsewhere in the film", "lowest_of_the_charges_tried_at_fermi_levels": "above 5.04 eV", "formation_energy_in_hse06_ev": 5.42, "formation_energy_in_r2scan_ev": 4.67, "correction_included_in_hse06_ev": 0.15, "bonds_of_the_added_F": "Y at 2.24, Y at 2.30, Y at 2.47 Å", "trapped_pairs": [{"what": "a pair of electrons", "mainly_on": [{"atom": "Y89", "share": 0.24, "from_the_added_atom_angstrom": 3.9, "bonds": "O at 2.14, O at 2.20, O at 2.24, O at 2.32, Y at 3.37 Å"}, {"atom": "Y87", "share": 0.14, "from_the_added_atom_angstrom": 6.9, "bonds": "O at 2.22, O at 2.24, O at 2.30, O at 2.37, O at 2.38, O at 2.42, Y at 3.37 Å"}, {"atom": "Y90", "share": 0.12, "from_the_added_atom_angstrom": 4.9, "bonds": "O at 2.14, O at 2.21, O at 2.27, O at 2.32, O at 2.37 Å"}, {"atom": "Y79", "share": 0.12, "from_the_added_atom_angstrom": 5.7, "bonds": "O at 2.18, O at 2.19, O at 2.19, O at 2.37, O at 2.40, O at 2.68 Å"}]}], "other_minima": [{"uncorrected_energy_over_this_in_hse06_ev": 0.07, "unpaired_electrons": 2}, {"uncorrected_energy_over_this_in_hse06_ev": 0.38, "unpaired_electrons": 0}], "unpaired_electrons_tried_in_either_method": [0, 2], "starts": {"HSE06": 3, "r²SCAN": 32}, "largest_force_ev_per_angstrom": 0.025, "relaxed_positions_of_atoms_that_moved_over_0.15_angstrom": {"O2": [5.11, 6.53, 10.22], "O5": [1.36, 1.85, 0.82], "O12": [1.99, 4.65, 11.24], "O19": [7.93, 6.78, 9.25], "O24": [4.04, 7.79, 2.58], "O30": [1.03, 3.96, 8.57], "O32": [2.93, 9.25, 5.52], "O37": [6.9, 3.4, 9.34], "O39": [5.32, 5.21, 7.68], "O40": [10.07, 2.81, 3.81], "O42": [10.9, 6.82, 9.04], "O43": [5.07, 9.15, 8.58], "O44": [6.01, 11.86, 7.85], "O45": [9.22, 0.6, 8.96], "O48": [10.28, 7.81, 0.48], "O54": [9.7, 4.08, 9.63], "O56": [2.46, 8.41, 8.57], "O58": [4.2, 12.08, 10.65], "O59": [2.83, 6.13, 6.36], "O62": [8.12, 9.73, 9.3], "Y68": [8.11, 11.37, 7.71], "Y76": [3.66, 7.01, 0.58], "Y79": [0.9, 7.82, 9.98], "Y80": [7.42, 5.07, 7.91], "Y85": [2.83, 0.25, 1.03], "Y86": [11.5, 11.54, 9.74], "Y87": [4.19, 7.09, 8.05], "Y89": [3.03, 4.24, 9.43], "Y95": [6.48, 8.35, 10.09], "Y96": [3.49, 10.19, 9.78], "Y103": [8.54, 2.28, 10.35], "F105": [0.16, 1.59, 9.35]}}]}